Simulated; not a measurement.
{"formula": "Ga3Al7", "space_group": "C2/m", "property": "Bader charges", "method": {"name": "r²SCAN, with Bader's analysis of the density", "program": "our DFT code", "known_error": "In our tests on over 100 crystals, our DFT code's and VASP's mean charges of an element differed by 0.01 e in the median, and by about 0.3 e at most, in perchlorates, where our DFT code's match a calculation with all the electrons."}, "notes": ["Sites are numbered by element in the order of the structure's list, and are given only where an element's atoms differ by 0.05 e or more.", "A Bader charge is not an oxidation state: in a salt it's usually smaller, and in an alloy it also counts how the atoms share the space.", "Our own script averages the atoms' charges, and gives any maximum of the density on a bond between two like atoms of a non-metal or metalloid to those atoms.", "Electrons between the atoms, as in an electride, count as an atom's unless the density has a maximum there."], "values": {"mean_charges_e": {"Ga": -0.77, "Al": 0.33}, "charges_of_unlike_sites_e": {"Ga1": -0.81, "Ga2": -0.76, "Al1": 0.33, "Al2": 0.37, "Al3": 0.26, "Al4": 0.36}, "mean_basin_volumes_Å3": {"Ga": 19.7, "Al": 14.7}}, "structure": {"cell": {"a": 14.469, "b": 4.047, "c": 5.688, "beta": 103.04}, "sites": [["Ga", "2a", 0, 0, 0], ["Ga", "4i", 0.1965, 0, 0.6042], ["Al", "2c", 0, 0, 0.5], ["Al", "4i", 0.2009, 0, 0.1036], ["Al", "4i", 0.4003, 0, 0.1975], ["Al", "4i", 0.3992, 0, 0.6984]], "relaxed_in": "r²SCAN", "starting_structure": "a calculated one from the Alexandria database"}, "ground_state": {"method": "r²SCAN", "program": "our DFT code", "energy_above_hull_meV_per_atom": 61, "magnetic_order": "none"}, "run_times": {"this_property": ["Our DFT code, r²SCAN single point with Bader charges (10 atoms, 576 k-points): 9 s on 16 vCPUs (AMD EPYC)."]}}